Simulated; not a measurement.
{"formula": "PdCu3Al4", "space_group": "P4/mmm", "property": "orbital make-up of the electronic states", "method": {"name": "r²SCAN, with Löwdin's projections of the states", "program": "our DFT code", "known_error": "In our tests on 61 crystals, our DFT code and VASP agreed within 0.05 eV on a centre and 1 point on a share nine times in ten, but another choice of orbitals often changes a share by 10 to 60% of itself, and typically moves a centre by 0.1 eV, or by 0.3 for an early metal's d and 0.7 for a metal's p."}, "notes": ["Our DFT code projects the states on free atoms' orbitals, made orthogonal by Löwdin's method, and our own script averages over energy, so counts and shares are approximate.", "A shell's centre is the mean energy of the middle 80% of its filled states, over all its element's atoms, and its marks are the means around their 10% and 90% points. Its count includes its share of the bonds, so a formally empty shell has one too.", "Energies are from the Fermi level, and states are counted down to −12 eV, or −17 for Al 3p. A shell may have gaps between its marks, so its centre is a mean and needn't be a level. Weight in a distant band can pull a mark far out, and the centre too.", "Densities of states are of both spins, and are converged to about 5%, except beside narrow peaks and in dips. Those at the Fermi level are averaged over about 0.1 eV, so beside a steep edge they take in its tail.", "The rest of the states lies in shells that aren't named, such as most elements' outer s, or in no orbital, as between the atoms. Most metals' empty p shells aren't projected on, so their neighbours' counts and shares take in part of that weight."], "values": {"filled_shells": {"Pd 4d": {"electrons_per_atom": 9.4, "centre_eV": -4.51, "lower_mark_eV": -6.4, "upper_mark_eV": -2.6}, "Cu 3d": {"electrons_per_atom": 9.7, "centre_eV": -4.47, "lower_mark_eV": -5.6, "upper_mark_eV": -3.4}, "Al 3p": {"electrons_per_atom": 2.5, "centre_eV": -4.74, "lower_mark_eV": -8.9, "upper_mark_eV": -1.1}}, "states_at_the_fermi_level_per_eV_per_atom": 0.18, "mean_states_per_eV_per_atom_in_ranges_from_the_fermi_level": {"−1.5 to 0 eV": 0.24, "−0.3 to 0 eV": 0.2, "0 to 0.3 eV": 0.17, "0 to 1.5 eV": 0.3}, "shares_at_the_fermi_level_percent": {"Al 3p": 47, "Cu 3d": 11, "Pd 4d": 6, "the rest": 36}, "states_at_the_fermi_level_per_eV_per_atom_of_its_element": {"Pd 4d": 0.086, "Cu 3d": 0.054, "Al 3p": 0.17}}, "structure": {"cell": {"a": 3.009, "c": 11.695}, "sites": [["Pd", "1a", 0, 0, 0], ["Cu", "1b", 0, 0, 0.5], ["Cu", "2g", 0, 0, 0.2573], ["Al", "2h", 0.5, 0.5, 0.1314], ["Al", "2h", 0.5, 0.5, 0.377]], "relaxed_in": "r²SCAN", "starting_structure": "a calculated one from the Alexandria database"}, "ground_state": {"method": "r²SCAN", "program": "our DFT code", "energy_above_hull_meV_per_atom": 37, "magnetic_order": "none"}, "notes_on_the_results": {"notes": ["Within 1.5 eV of the Fermi level the density of states, per eV and atom and averaged over about 0.1 eV, is highest (0.43) at +1.30 eV. Within 1.5 eV of the Fermi level it is lowest (0.17) at +0.05 eV."]}, "run_times": {"this_property": ["Our DFT code, r²SCAN single point with density of states (8 atoms, 432 k-points, 2,904-point k-mesh for the density of states): 10 s on 16 vCPUs (AMD EPYC)."]}}